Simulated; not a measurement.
{"property": "capture of carriers at a defect's level", "host": "silicon", "formula": "Si", "space_group": "Fd-3m", "defect": "Sb on a site of Si next to an interstitial N", "symbol": "Sb_Si–N_i", "level": "(+1/0)", "series": ["Capture at the levels of Sb_Si–N_i in silicon", "Capture at the (+1/0) level of Sb_Si in silicon, alone and with a neighbouring defect", "Capture at the (+1/0) level of N_i in silicon, alone and with a neighbouring defect"], "method": "Every value is calculated by DFT, and not measured, in our plane-wave PAW DFT code. Each is under its method's name: the screened hybrid HSE06; DD-r²SCAN, which is r²SCAN with a share of 1/ε∞ = 0.089 of unscreened exact exchange; the middle-range hybrid HISS; or plain r²SCAN, whose gap is too narrow. The cell has 216 sites, on r²SCAN's lattice, with a shifted 2×2×2 k-mesh and smooth cutoffs centred on 480 eV (HSE06 and HISS) and 510 eV (DD-r²SCAN and r²SCAN). Each charge's start came from a search of many sites, shapes and spins in r²SCAN and HSE06, on an earlier build. HSE06 relaxed those starts. To find two states that a downhill path joins, one charge's structure is then given the other charge and relaxed. Each method relaxed both states at those spins, and followed each along the line through the minima, with closed shells kept unpolarised. Lower electronic states were searched for at both minima's structures, and not at the other points. The points take a looser SCF tolerance than the default, which moved a test's energy by under 0.2 meV. Where the carrier leaves its orbital on the defect, the difference of the two curves is extended as a straight line. Levels have Kumagai and Oba's correction (Phys. Rev. B 89, 195205), and count from that method's own band edges. Cross-sections follow Alkauskas, Yan and Van de Walle (Phys. Rev. B 90, 075202), on each method's anharmonic curves. All take HSE06's electron–phonon coupling with the bands within 26 meV of the edge, uncorrected for the cell's charge, and a point charge's Sommerfeld factor at HSE06's harmonic mean mass. That analysis is by our own code. There is no spin–orbit coupling, dispersion term, vibrational entropy or narrowing of the gap by vibrations.", "lab_check": {"result": "This kind missed most of the marks that were set before it was compared with measurements. Only its levels passed. The figures are HSE06's, mostly for Si, Ge and GaN, and no gate oxide or silicon nitride was checked.", "levels": "Passed in HSE06 and DD-r²SCAN, and missed in the other two. 55 of 57 were found, and missed by 0.13 eV on average (10% of the gap), and by up to 0.67. DD-r²SCAN's missed by 0.13, HISS's by 0.18 and r²SCAN's by 0.28. Differences within a host missed by 0.14 eV, which is 90% of their mean size, though those over 0.2 eV had the right sign in 93% of pairs. The only three in oxides (Ga₂O₃ and ZnO) were all about 0.4 eV too shallow (34 to 71% of their depth). HSE06's gaps of GaN and AlN are 8% too narrow, and the other hybrids' 5 to 16% too wide. Oxides' gaps may be further off.", "relaxation_energies": "Missed. 20 were too large by 0.17 eV on average (53% of the measured mean), as an offset and not a factor, and the other hybrids' were larger still. In GaN about 0.07 eV of that comes from how the measured ones are defined. Changes within a host were good to 28%, and those over 0.1 eV had the right sign in 96% of pairs. Ten phonon energies were 37% too low, largely as they leave out the ions beyond the cell.", "light": "Missed. All 16 energies were too low, by 0.45 eV on average (17%; DD-r²SCAN's missed by 12% and HISS's by 11%) and by up to 1.3 in ZnO, though changes over 0.2 eV within a host all had the right sign. Ten widths in GaN were within 11% on average, but their order was unreliable.", "cross_sections": "Missed badly. 30 of 44 got a value. The 16 that release under three times their relaxation energy were off by a median factor of 10, and by up to 10⁵. The other 14 were off by a median factor of about 6,000, and by up to 10¹⁰ or more, nearly all too low, as were all 7 at attractive centres.", "barriers": "Missed. The cross-sections' own had a value for only 11, which missed by 0.02 eV on average, or as much as their size. Of the 16 classical barriers on the curves, 8 were under 0.1 eV, and the rest were 0.12 to 2.3 eV. So a high barrier or a small cross-section here doesn't show that the real capture is slow."}, "known_error": "A random sample, of 69 levels of 25 defects, was repeated in HSE06 in a cell about twice as large, at one k-point. In gaps over 2 eV the levels moved by 0.3% of the gap on average, the relaxation energies by 1.5% of their mean and the barriers by 5% of theirs. In narrower gaps those were 1.3%, 7% and 27%, the last mostly in a few cases. Cross-sections typically moved under twofold, but at worst by over 10⁵ (in Ge). By the later, fuller set of those repeats, about one in nine distances between the minima, and one in seven Huang–Rhys factors, moved by 10% or more. Searching 26 crossings in all coordinates changed their barriers by about 20% of their mean, and lowered 5 by over 0.1 eV. In a small cell, VASP's HSE06 repeated 172 sums of the two relaxation energies to 0.3% of their mean in the wider gaps, and to 0.5% in the narrower. In one more it ended in another electronic state, and was 55% higher. A barrier that rests on an extended curve is rough. Searching 61 defects again, with three times the random moves, found a lower state at 7 of their 183 stable charges (4%).", "definitions": "Q is the mass-weighted distance along the straight line from the higher charge's minimum (x = 0) to the lower's (x = 1). A charge's relaxation energy is its energy at the other's structure above its own minimum. Its phonon energy is from the cell's curvature along Q about that minimum, and its Huang–Rhys factor counts the phonons in its relaxation. A barrier on the curves is the least classical energy at which the two states meet, with the carrier at its band's edge. Tunnelling or a crossing off the line can make a real activation energy far lower, and a repulsive centre's field adds to it. Marcus's is (released − λ)²/4λ, for the mean relaxation energy λ, where the two are within twofold. A capture is inverted if it releases more than the final charge's relaxation energy. Light's energies are vertical ones, between the level and that band's edge. They're given where they lie in the gap and both charges keep the carrier on the defect, and don't show that it glows. A width is at half height, for a Gaussian. It takes one vibration along the line for all those in the cell, and so is narrower than they would give wherever soft and stiff ones both take part. A cross-section is for direct capture by many phonons alone, into one final structure, and is the coefficient over √(3kT/m), with the density-of-states mass. It leaves out capture through excited or hydrogen-like states, other vibrations, Auger capture and light, so a real one can be far larger. The carrier is taken to be in its band, though many oxides trap holes by themselves. A host's atom between the sites, with an empty site beside it, has sometimes just swung aside by about 1 Å, with its bonds whole. A small v is a vacancy.", "notes_with_values_in_HSE06_unless_they_name_another_method": ["Some of these results are doubtful; see the notes after them."], "band_gap_eV": {"HSE06": 1.14, "DD-r²SCAN": 1.15, "HISS": 1.42, "r²SCAN": 0.77}, "level_above_valence_band_eV": {"HSE06": 0.4, "DD-r²SCAN": 0.38, "HISS": 0.6, "r²SCAN": 0.17}, "distance_between_the_minima_u½Å": {"HSE06": 4.99, "DD-r²SCAN": 4.72, "HISS": 4.88, "r²SCAN": 4.69}, "longest_move_of_an_atom_Å": {"HSE06": 0.32, "DD-r²SCAN": 0.3, "HISS": 0.33, "r²SCAN": 0.29}, "states": [{"charge": 1, "net_spin_μB": 1, "structure_in_HSE06": "One N lies between the sites, with 3 Si at 1.73 to 1.77 Å. One Sb lies 0.30 Å from a 4-fold site of Si, with 4 Si at 2.57 to 2.67 Å. Those two atoms are 3.76 Å apart.", "relaxation_energy_eV": {"HSE06": 0.4, "DD-r²SCAN": 0.37, "HISS": 0.47, "r²SCAN": 0.3}, "phonon_energy_meV": {"HSE06": 12, "DD-r²SCAN": 12, "HISS": 14, "r²SCAN": 11}, "Huang_Rhys_factor": {"HSE06": 32.0, "DD-r²SCAN": 32.0, "HISS": 33.0, "r²SCAN": 27.0}}, {"charge": 0, "net_spin_μB": 0, "structure_in_HSE06": "One N lies between the sites, with 3 Si at 1.71 to 1.78 Å. One Sb lies on a 4-fold site of Si, with 4 Si at 2.53 to 2.79 Å. Those two atoms are 4.30 Å apart. Of the host's other atoms, these have drawn apart: Si–Si from 2.36 to 3.12 Å.", "relaxation_energy_eV": {"HSE06": 0.48, "DD-r²SCAN": 0.49, "HISS": 0.59, "r²SCAN": 0.42}, "phonon_energy_meV": {"HSE06": 23, "DD-r²SCAN": 24, "HISS": 26, "r²SCAN": 22}, "Huang_Rhys_factor": {"HSE06": 21.0, "DD-r²SCAN": 21.0, "HISS": 23.0, "r²SCAN": 19.0}}], "electron_capture": {"reaction": "Sb_Si–N_i(+1) + e⁻ → Sb_Si–N_i(0)", "centre": "attractive", "energy_released_eV": {"HSE06": 0.75, "DD-r²SCAN": 0.77, "HISS": 0.82, "r²SCAN": 0.6}, "barrier_on_the_curves_eV": {"HSE06": "not found, as the level stops moving", "DD-r²SCAN": "not found, as the level stops moving", "HISS": "not found, as the level stops moving", "r²SCAN": "not found, as the level stops moving"}, "Marcus's_barrier_eV": {"HSE06": 0.05, "DD-r²SCAN": 0.07, "HISS": 0.04, "r²SCAN": 0.04}, "emitted_light_eV": {"HSE06": 0.26, "DD-r²SCAN": 0.28, "HISS": 0.24, "r²SCAN": 0.18}, "absorbed_light_that_frees_the_carrier_eV": {"DD-r²SCAN": 1.14, "HISS": 1.3}, "no_cross_section": "The curves give none."}, "hole_capture": {"reaction": "Sb_Si–N_i(0) + h⁺ → Sb_Si–N_i(+1)", "centre": "neutral", "energy_released_eV": {"HSE06": 0.4, "DD-r²SCAN": 0.38, "HISS": 0.6, "r²SCAN": 0.17}, "barrier_rests_on_an_extended_curve_in": "HISS and r²SCAN", "barrier_on_the_curves_eV": {"HSE06": 0.0, "DD-r²SCAN": 0.0, "HISS": 0.02, "r²SCAN": 0.03}, "Marcus's_barrier_eV": {"HSE06": 0.0, "DD-r²SCAN": 0.0, "HISS": 0.0, "r²SCAN": 0.02}, "emitted_light_eV": {"HISS": 0.13}, "absorbed_light_that_frees_the_carrier_eV": {"HSE06": 0.88, "DD-r²SCAN": 0.87, "HISS": 1.19, "r²SCAN": 0.59}, "direct_multiphonon_cross_section_at_300_K_cm²": {"HSE06": 1.6e-15, "DD-r²SCAN": 1.5e-15, "HISS": 8.9e-16, "r²SCAN": 4e-16}, "its_range_among_the_hybrids_in_decades": 0.3, "in_HSE06": {"coupling_eV_per_u½Å": 0.0025, "coupling_taken_at": "Sb_Si–N_i(+1)", "Sommerfeld_factor_at_300_K": 1.0, "coefficient_at_300_K_cm³_per_s": 2.4e-08, "cross_section_cm²": {"150 K": 2.9e-15, "450 K": 1.1e-15}, "its_activation_energy_near_300_K_eV": -0.02}}, "agreement_between_methods": {"the_level_lies": {"in the gap's lower half": "HSE06, DD-r²SCAN, HISS and r²SCAN"}, "the_electron's_capture_is": {"inverted": "HSE06, DD-r²SCAN, HISS and r²SCAN"}, "the_hole's_capture_is": {"not inverted": "HSE06 and r²SCAN", "inverted": "DD-r²SCAN and HISS"}, "range_of_λ_among_the_hybrids_as_percent_of_its_mean": 22}, "atoms_in_HSE06": {"orbital_that_takes_the_carrier": "By Löwdin's projections at x = 0.5 and one k-point, which can make like atoms differ, it has 34% on Si1 (mostly p), 13% on Sb1 (mostly p) and 12% on Si6 (mostly p), and 6% on the half of the atoms that is furthest from the defect.", "bonds_and_near_distances_that_change_most_Å_from_+1_to_0": ["Si1–Si2 2.692 → 2.258", "Si6–Sb1 2.654 → 2.534", "Si2–Sb1 2.671 → 2.790", "Si3–N1 1.768 → 1.709", "Si7–Si3 2.439 → 2.385", "Si8–Si6 2.365 → 2.316"], "columns": "atom | place at x = 0, in Å from the defect's middle | move to x = 1, in Å | moments at x = 0 and 1, in μB", "nearest_atoms": ["Sb1 | -1.28 1.28 0.51 | -0.19 0.19 -0.13 | 0.07 0.00", "N1 | 1.28 -1.28 -0.51 | 0.22 -0.22 -0.07 | 0.03 0.00", "Si1 | 1.02 -1.02 1.18 | 0.02 -0.02 -0.16 | 0.35 0.00", "Si2 | 0.16 -0.16 -1.22 | 0.11 -0.11 0.27 | 0.03 0.00", "Si3 | 2.47 -2.47 -1.03 | 0.17 -0.17 -0.07 | 0.02 0.00", "Si4 | 0.00 2.92 2.02 | -0.08 0.00 -0.04 | 0.00 0.00", "Si5 | -2.92 0.00 2.02 | 0.00 0.08 -0.04 | 0.00 0.00", "Si6 | -2.89 2.89 -0.87 | -0.14 0.14 0.01 | 0.09 0.00", "Si7 | 3.80 -3.80 0.53 | 0.08 -0.08 0.00 | 0.00 0.00", "Si8 | -4.21 4.21 0.56 | -0.09 0.09 0.02 | 0.02 0.00"]}, "curves_in_HSE06": {"columns": "x | Q in u½Å | the cell's energy in eV above its own minimum, of Sb_Si–N_i(+1) | of Sb_Si–N_i(0). Brackets mark a point that the curve leaves out, as one charge's electrons are changing their state there or before it, and a dash one that wasn't obtained.", "points": ["-1.70 | -8.48 | 2.599 | (2.700)", "-1.28 | -6.41 | 1.404 | (1.596)", "-0.89 | -4.42 | 0.608 | (0.919)", "-0.70 | -3.48 | 0.353 | (0.723)", "0.00 | 0.00 | 0.000 | 0.482", "0.25 | 1.25 | 0.021 | 0.405", "0.50 | 2.50 | 0.071 | 0.252", "0.75 | 3.75 | 0.177 | 0.082", "1.00 | 4.99 | 0.395 | 0.000", "1.35 | 6.73 | (0.877) | 0.248", "1.52 | 7.62 | – | 0.629", "1.74 | 8.71 | – | 1.437", "1.95 | 9.76 | – | 2.643"]}, "repeats": {"HSE06_in_64_sites_at_one_k_point": {"level_above_valence_band_eV": 0.28, "distance_u½Å": 3.88, "relaxation_energies_eV": [0.34, 0.44], "barriers_eV": {"electron": "not found, as the level stops moving", "hole": 0.0}, "sum_of_that_cell's_own_two_relaxation_energies_at_those_structures_eV": {"HSE06 in our DFT code": 0.784, "HSE06 in VASP 6.6.1, at 600 eV": 0.784}}}, "host_crystal": {"primitive_cell_Å": ["0.0000 2.7221 -2.7221", "-2.7221 -2.7221 0.0000", "0.0000 2.7221 2.7221"], "supercell_matrix": [[-3, -6, -3], [-3, 0, 3], [-3, 0, -3]], "nearest_image_Å": 16.3, "means_over_directions_in_HSE06": {"optical_permittivity": 11.22, "static_permittivity": 11.2}, "masses_of_one_band_and_valley_in_HSE06": {"electron": {"density_of_states": 0.32, "harmonic_mean": 0.26}, "hole": {"density_of_states": 0.57, "harmonic_mean": 0.22}}}, "notes_on_the_results": {"notes_with_values_in_HSE06_unless_they_name_another_method": ["When the lowest Sb_Si–N_i(+1) was given an electron, it relaxed to a state 0.31 eV above the lowest Sb_Si–N_i(0).", "In HSE06, DD-r²SCAN, HISS and r²SCAN the level stops moving along the line before it reaches the conduction band. An excited state, which an extended curve may follow, or other motions could still take it there, so this doesn't show that electrons are captured slowly.", "In r²SCAN the carrier changes its orbital on the defect between the minima. The curves keep to one orbital, so barriers beyond that change are less sure."]}, "run_times": ["HSE06 relaxation and search for lower electronic states in our DFT code, 4 runs (217 atoms): 44 to 70 s each on one H200.", "HSE06 in our DFT code: both charges' relaxations, the points of both curves, and the searches for lower electronic states, 2 runs (65 to 217 atoms): 92 to 474 s each on one H200.", "HSE06 relaxation of the perfect supercell, and band edges in the primitive cell, in our DFT code, 2 runs (64 to 216 atoms): 13 to 28 s each on one H200.", "HSE06 electron–phonon couplings with the band edges in our DFT code (217 atoms): 530 s on one H200.", "DD-r²SCAN in our DFT code: both charges' relaxations, the points of both curves, and the searches for lower electronic states (217 atoms): 687 s on one H200.", "DD-r²SCAN relaxation of the perfect supercell, and band edges in the primitive cell, in our DFT code (216 atoms): 21 s on one H200.", "HISS in our DFT code: both charges' relaxations, the points of both curves, and the searches for lower electronic states (217 atoms): 502 s on one H200.", "HISS relaxation of the perfect supercell, and band edges in the primitive cell, in our DFT code (216 atoms): 29 s on one H200.", "r²SCAN in our DFT code: both charges' relaxations, the points of both curves, and the searches for lower electronic states (217 atoms): 1,894 s on 32 vCPUs (AMD EPYC).", "r²SCAN relaxation of the perfect supercell, and band edges in the primitive cell, in our DFT code (216 atoms): 48 s on 32 vCPUs (AMD EPYC)."]}